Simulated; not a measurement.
{"formula": "CsPuGeTe3", "space_group": "P2_1/m", "property": "magnetic ordering temperature, exchange couplings and magnons", "method": {"name": "r²SCAN+rVV10 fit to collinear orders' energies, with a classical Monte Carlo", "program": "The DFT code and UppASD 6.0.2", "known_error": "Our tests had too few crystals with such spins to give its error."}, "notes": ["These values belong to the calculated collinear order, which may well not be the real one, and another order would have others.", "The couplings are from the energies of collinear orders, with the relaxed crystal held. 12 runs were made, in cells of up to 24 atoms. The k-meshes have 24 to 48 points.", "The Curie–Weiss temperature is much rougher than an ordering temperature, and can have the wrong sign where couplings compete.", "With the same couplings, quantum spins S would have mean-field and Curie–Weiss temperatures (S + 1)/S times as large as these classical ones.", "The remaining notes are on the crystal's structure and ground state.", "A partly filled 5f shell has several states in r²SCAN, and a calculation can end in one that is up to 0.1 eV per atom above the lowest, with another gap and another ranking of the magnetic orders.", "With moments on an open 5f shell, the gap in r²SCAN+rVV10 was typically one to two thirds of HSE06's in our tests, both without spin–orbit coupling, which may narrow them.", "With spin–orbit coupling a gap in r²SCAN+rVV10 is usually too narrow, so it needn't be nearer the real one than the gap without.", "r²SCAN+rVV10 can choose the wrong magnetic order, or give one to a crystal that really has none."], "caution": "Some of these results are doubtful; see the notes after them.", "structure": {"cell": {"a": 9.622, "b": 4.328, "c": 12.327, "beta": 112.74}, "sites": [["Cs", "2e", 0.2305, 0.25, 0.2812], ["Pu", "2e", 0.6282, 0.25, 0.1621], ["Ge", "2e", 0.1196, 0.25, 0.5513], ["Te", "2e", 0.1166, 0.25, 0.7662], ["Te", "2e", 0.6236, 0.25, 0.9064], ["Te", "2e", 0.6785, 0.25, 0.4315]], "relaxed_in": "r²SCAN+rVV10", "starting_structure": "a calculated one from the Alexandria database"}, "values": {"curie_temperature_K": null}, "ground_state": {"method": "r²SCAN+rVV10", "program": "dft", "energy_above_hull_meV_per_atom": 36, "magnetic_order": "ferromagnetic", "kind_of_order_is_decided_in_this_method": false}, "notes_on_the_results": {"notes": ["Because of the f moments of Pu, none of the figures below is given as a value.", "They are fitted to E = −Σ J e·e over pairs of unit vectors, so a positive J favours parallel spins. There are 4 couplings, out to 9.6 Å, which take in those of longer bonds. The fit has no separate term for 2 bonds within that reach, the shortest at 7.52 Å, so their couplings are either missing or taken in by others. The model lacks a coupling between spins two steps apart along a row of neighbours, at 8.7 Å, which no order in a merely doubled cell can show. The fit misses the energies by 0.04 meV per spin, where those energies span 51 meV per spin. The spins are Pu 5.0 μB, by the orders' net moments. Spin–orbit coupling is left out, and the functional describes the f moments of Pu badly, so what follows may be far from the truth.", "The chief couplings in meV, each with the first atom's number of such neighbours: Pu–Pu −8.9 (2 at 4.33 Å), +25.5 (2 at 4.37 Å), −0.04 (2 at 8.90 Å), +0.04 (2 at 9.62 Å).", "All of one atom's couplings add up to: Pu +33.1 meV.", "Cooled in UppASD, the model ends in a spiral or canted state, 1.5 meV per spin below this order. That gain is 8.3% of the cooled state's energy. In that state the Pu–Pu pairs at 4.33 Å that are parallel in this order have a mean cosine of 0.00, and the Pu–Pu pairs at 4.37 Å that are parallel in this order have a mean cosine of +0.71.", "In a classical Monte Carlo (UppASD) the cooled state orders at 6.9 K, against 139 K in mean field. That state isn't the collinear order that was calculated. Its couplings of over a twentieth of the strongest join the spins only into chains. The Monte Carlo's figure then rests on what little holds the order together, and on the shape of the sample that was simulated, so it isn't given as a value. Whether and where the real crystal orders would also depend on quantum fluctuations and on the anisotropy, which is left out. The Curie–Weiss temperature is +128 K for these classical spins.", "The remaining notes are on the crystal's structure and ground state.", "The ground state's moments on plutonium are the spins alone, without the orbital moments that spin–orbit coupling brings. The real moments on plutonium, and their order, may be quite different, or they may vanish.", "The magnetic order is undecided, since the lowest states are too close to rank with confidence."]}, "run_times": {"this_property": ["r²SCAN+rVV10 single point, 12 runs (spin-polarised): from 1.8 min (12 atoms, 48 k-points) to 5.4 min (24 atoms, 24 k-points) on 16 vCPUs (Intel Xeon), summing to 47 min.", "UppASD, classical Heisenberg Monte Carlo temperature scan with the model's ground state (2 spins and 8 couplings per cell, supercells of some thousands of spins): 36 s on 16 vCPUs (AMD EPYC).", "Together these used 13 vCPU-hours."]}}